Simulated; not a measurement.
{"formula": "MgCu6In", "space_group": "Amm2", "property": "plasma frequency and Fermi velocity", "method": {"name": "r²SCAN", "program": "The DFT code and BoltzTraP2 26.3.1", "known_error": "In our tests on 28 metals, its plasma frequencies missed the measured ones by 13% in the median and were mostly too high, most of all in the magnets Fe and FeSn, at 1.7 and 2.6 times the measured."}, "notes": ["BoltzTraP2 interpolated the bands from 2142 irreducible k-points. The sums over the Fermi surface are at 300 K, without spin–orbit coupling. The plasma frequency is Drude's, unscreened. All electrons are taken to have one mean free path λ, which isn't calculated. Correlations that make electrons heavier are left out."], "structure": {"cell": {"a": 4.316, "b": 5.443, "c": 9.137}, "sites": [["Mg", "2a", 0, 0, 0], ["Cu", "2a", 0, 0, 0.501], ["Cu", "2b", 0.5, 0, 0.8208], ["Cu", "4d", 0, 0.2299, 0.7422], ["Cu", "4e", 0.5, 0.2336, 0.5765], ["In", "2b", 0.5, 0, 0.3196]], "relaxed_in": "r²SCAN", "starting_structure": "a calculated one from the Alexandria database"}, "values": {"plasma_frequency_eV": 7.19, "rms_fermi_velocity_1e5_m_per_s": 9.23, "resistivity_times_mean_free_path_1e-16_ohm_m2": 9.44, "lowest_plasma_frequency_eV": 6.33, "highest_plasma_frequency_eV": 8.11, "resistivity_times_mean_free_path_along_best_axis_1e-16_ohm_m2": 7.66, "resistivity_times_mean_free_path_along_worst_axis_1e-16_ohm_m2": 11.7}, "ground_state": {"method": "r²SCAN", "program": "dft", "energy_above_hull_meV_per_atom": 69, "magnetic_order": "none"}, "notes_on_the_results": {"notes": ["The plasma frequency is 8.11 eV along a, 7.01 along b and 6.33 along c, with a root mean square of 7.19. On their own k-mesh, these sums have 0.31 states per eV and atom at the Fermi level.", "The resistivity times λ is 7.66 × 10⁻¹⁶ Ω m² along a, 9.83 along b and 11.7 along c, with a harmonic mean of 9.44."]}, "run_times": {"this_property": ["r²SCAN single point with band energies (8 atoms, 420 k-points, bands at 135 k-points): 40 s on 4 vCPUs (Intel Xeon).", "r²SCAN single point with band energies, 7 runs (8 atoms, 420 k-points): from 14 s (bands at 315 k-points) to 42 s (bands at 1,071 k-points) on 16 vCPUs, summing to 2.6 min.", "BoltzTraP2, band interpolation and Boltzmann transport, 4 runs (8 atoms, 5 bands): from 10 s (315 irreducible k-points) to 28 s (2,142 irreducible k-points) on 4 vCPUs (Intel Xeon), summing to 61 s.", "Together these used 48 vCPU-minutes."]}}